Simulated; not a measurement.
{"formula": "AgCN4H4", "space_group": "P-1", "property": "band gap", "method": {"name": "HSE06, without phonons or spin–orbit coupling, but for the values that name the coupling", "program": "dft"}, "notes": ["HSE06's band edges were sought on its k-mesh, at points where the ground state's bands lie at or near their edges, and where its own levels pointed to a narrower gap. So a place that symmetry doesn't fix is usually taken from those bands, and is only rough.", "Coordinates of k are in the reciprocal axes of the conventional cell.", "The remaining notes are on the crystal's structure and ground state.", "r²SCAN makes azides too stable beside N₂. So an azide can seem stable though the real one would release energy by giving off N₂."], "caution": "The crystal's structure or ground state is in some doubt; see the notes after the results.", "values": {"band_gap_eV": 4.09, "gap_type": "indirect", "valence_top_at": "zone-boundary point k = (0.5, 0.5, 0.5)", "conduction_bottom_at": "zone-boundary point k = (0, 0.5, 0)", "least_direct_gap_eV": 4.42, "least_direct_gap_at": "near k = (0.33, −0.27, 0.44)", "band_gap_with_spin_orbit_eV": 4.08}, "structure": {"cell": {"a": 5.626, "b": 5.937, "c": 6.31, "alpha": 67.57, "beta": 73.72, "gamma": 86.89}, "sites": [["Ag", "2i", 0.0712, 0.0669, 0.2413], ["C", "2i", 0.3853, 0.5728, -0.0003], ["N", "2i", 0.1774, 0.4392, 0.2069], ["N", "2i", 0.2057, 0.1759, 0.7732], ["N", "2i", 0.3639, 0.788, 0.4105], ["N", "2i", 0.4222, 0.1913, 0.679], ["H", "2i", 0.0248, 0.5406, 0.2036], ["H", "2i", 0.2163, 0.4263, 0.3593], ["H", "2i", 0.3322, 0.6063, 0.8366], ["H", "2i", 0.4268, 0.7516, -0.0008]], "relaxed_in": "r²SCAN+rVV10", "starting_structure": "a measured one from the Crystallography Open Database"}, "ground_state": {"method": "r²SCAN+rVV10", "program": "dft", "energy_above_hull_meV_per_atom": 302, "band_gap_eV": 3.07, "magnetic_order": "none"}, "notes_on_the_results": {"notes": ["The gap with spin–orbit coupling is HSE06's, less the 0.01 eV that the coupling takes from the gap in r²SCAN on this structure.", "The remaining notes are on the crystal's structure and ground state.", "Its volume ends 10% smaller than in the measured structure from which it began."], "on_the_method": {"known_error": "In our tests on crystals other than halides to which it gave 4 to 6 eV, HSE06 missed 14 measured band gaps by 0.4 eV on average, nearly always too narrow, and 28 edges of absorption by as much, either way."}}, "run_times": {"this_property": ["HSE06 single point with band energies (20 atoms, 36 k-points, bands at 8 k-points): 19 s on 16 vCPUs (AMD EPYC).", "r²SCAN single point (20 atoms, 48 k-points): 11 s on 4 vCPUs (AMD EPYC).", "r²SCAN single point (20 atoms, 240 k-points): 11 s on 16 vCPUs (AMD EPYC).", "r²SCAN single point with band energies, 2 runs (20 atoms, 48 k-points): 6 s (bands at 29 k-points) and 16 s (bands at 150 k-points) on 16 vCPUs.", "r²SCAN+SOC single point with band energies (20 atoms, 48 k-points, with a search for the band edges over many further k-points): 12 s on 16 vCPUs (AMD EPYC).", "Together these used 18 vCPU-minutes.", "Of these, the runs added for a study of the band edges with spin–orbit coupling (methods run: r²SCAN, r²SCAN+SOC) used 13 vCPU-minutes.", "A calculation may also rest on runs that weren't added for it."]}}